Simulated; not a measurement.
{"formula": "Pb5Zr3Ti2O15", "space_group": "Cmm2", "property": "spin–orbit splittings at the band edges", "method": {"name": "r²SCAN with spin–orbit coupling", "program": "dft", "known_error": "In our tests on 11 semiconductors with no atom heavier than tellurium, r²SCAN's split-off energies were typically 5% under the measured ones (in Carrier and Wei, arXiv:cond-mat/0403409), while its gaps are usually too narrow, and its spin splittings have had only one test against measurement (Sakano et al., arXiv:1205.3005)."}, "notes": ["The bands, and so the gap, were made self-consistent with spin–orbit coupling, with no atom moved.", "Coordinates of k are in the reciprocal axes of the conventional cell.", "The remaining notes are on the crystal's structure and ground state.", "The gap in r²SCAN is typically 20 to 30% too narrow, by our tests."], "structure": {"cell": {"a": 5.692, "b": 28.484, "c": 4.302}, "sites": [["Pb", "2a", 0, 0, 0], ["Pb", "4e", 0, 0.2032, 0.0131], ["Pb", "4e", 0, 0.3966, 0.0047], ["Zr", "2b", 0, 0.5, 0.5668], ["Zr", "4e", 0, 0.1037, 0.5698], ["Ti", "4e", 0, 0.2977, 0.5634], ["O", "2b", 0, 0.5, 0.1096], ["O", "4c", 0.25, 0.25, 0.6586], ["O", "4e", 0, 0.1043, 0.1116], ["O", "4e", 0, 0.2967, 0.1571], ["O", "8f", 0.2369, 0.3457, 0.6532], ["O", "8f", 0.2477, 0.0516, 0.6505]], "relaxed_in": "r²SCAN", "starting_structure": "a calculated one from the Alexandria database"}, "values": {"r²SCAN_gap_without_the_coupling_eV": 2.6, "r²SCAN_gap_with_the_coupling_eV": 2.52, "valence_top_at": "near k = (0.49, 0.45, 0)", "conduction_bottom_at": "near k = (0.02, 0.1, 0.5)", "valence_spin_splitting_meV": 12, "valence_spin_splitting_coefficient_α_eV_Å": 0.37, "conduction_spin_splitting_meV": 23}, "ground_state": {"method": "r²SCAN", "program": "dft", "energy_above_hull_meV_per_atom": 31, "magnetic_order": "none"}, "notes_on_the_results": {"notes": ["Without the coupling, neither edge is a threefold level that lies clear of the other bands, so no split-off energy is given.", "Spins at the valence edge: the band's two branches lie 12 meV apart. The edge lies 0.016 Å⁻¹ from the zone-boundary point k = (0.5, 0.5, 0), where time reversal makes them meet, and 2.9 meV higher than the band there. Near that point they part by 2αk, with a linear coefficient α of 0.37 eV Å roughly along [3 1 0], 0.17 roughly along [3 −1 0], and next to nothing at right angles to both. The spins circle round the point at right angles to k, in Rashba's pattern. Their component along any one axis makes up at most 82% of their squared length, with each direction of k weighted by its splitting squared. The points that are equivalent to it, or nearly, have other axes, and over them all the share is 51%. Rashba's pattern makes up 88% of the spins' squared length, with the same weights.", "Spins at the conduction edge: the next level's spin isn't opposed to the edge's. The edge and the nearest level with an opposed spin lie 23 meV apart. The edge lies 0.032 Å⁻¹ from the zone-boundary point k = (0, 0, 0.5), where time reversal makes them meet, and 8.1 meV lower than the band there. At that point another level lies only 3.1 meV away, so no one linear coefficient describes it. In the directions that were tried, a step of 0.004 Å⁻¹ parts the two levels nearest the gap as an α of up to 0.57 eV Å would, which doesn't count."]}, "run_times": {"this_property": ["r²SCAN+SOC single point with band energies (25 atoms, 30 k-points, with a search for the band edges over many further k-points): 92 s on 16 vCPUs (AMD EPYC)."]}}